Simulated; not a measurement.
{"formula": "Sc2NiPtSb2", "space_group": "Pm", "property": "electric field gradients and quadrupole couplings", "method": {"name": "r²SCAN", "program": "our DFT code", "known_error": "In our tests on 74 crystals, 83 quadrupole couplings of various elements lay typically 10% from the measured ones, and within 25% four times in five, though small ones can be far off."}, "notes": ["The gradients are for atoms at rest. Vzz is the tensor's principal value of largest size. A coupling is the size of eQVzz/h, for the isotope's tabulated quadrupole moment Q (Stone, IAEA, INDC(NDS)-0833, 2021). A site's number counts its element's sites in the structure's order.", "Spin–orbit coupling is left out, which can move the gradients at and beside Pt and Sb. In our tests it moved some heavy elements' by next to nothing, and Bi's in Bi₂Se₃ by over half.", "The gradient at Ni1, Ni2, Ni3 and Ni4 is less sure than the known error says. In our repeats of gradients over 0.3 × 10²¹ V/m² that passed our other checks, our DFT code's and VASP's sizes differed by over a quarter at 17 of 48 sites of Ni and 12 of 44 of Ir, against 4% of all others.", "The remaining notes are on the crystal's structure and ground state.", "The ground state's band edges weren't searched for again with spin–orbit coupling, so its gap with that may be too wide. The ground state's two gaps alone don't show whether spin–orbit coupling has inverted the bands.", "With spin–orbit coupling a gap in r²SCAN is usually too narrow, unless the bands are inverted, so it needn't be nearer the real one than the gap without."], "caution": "Some of these results are doubtful; see the notes after them.", "values": {"sites": {"Sc1": {"Vzz_1e21_V_per_m2": -0.128, "asymmetry": 0.7, "isotope": "45Sc", "quadrupole_coupling_size_MHz": 0.683, "highest_NQR_line_MHz": 0.139}, "Sc2": {"Vzz_1e21_V_per_m2": 1.07, "asymmetry": 0.59, "isotope": "45Sc", "quadrupole_coupling_size_MHz": 5.71, "highest_NQR_line_MHz": 1.18}, "Sc3": {"Vzz_1e21_V_per_m2": 0.78, "asymmetry": 0.41, "isotope": "45Sc", "quadrupole_coupling_size_MHz": 4.14, "highest_NQR_line_MHz": 0.872}, "Sc4": {"Vzz_1e21_V_per_m2": 0.73, "asymmetry": 0.26, "isotope": "45Sc", "quadrupole_coupling_size_MHz": 3.88, "highest_NQR_line_MHz": 0.826}, "Sc5": {"Vzz_1e21_V_per_m2": 0.91, "asymmetry": 0.72, "isotope": "45Sc", "quadrupole_coupling_size_MHz": 4.82, "highest_NQR_line_MHz": 0.976}, "Sc6": {"Vzz_1e21_V_per_m2": 0.81, "asymmetry": 0.21, "isotope": "45Sc", "quadrupole_coupling_size_MHz": 4.32, "highest_NQR_line_MHz": 0.922}, "Sc7": {"Vzz_1e21_V_per_m2": -0.91, "asymmetry": 0.18, "isotope": "45Sc", "quadrupole_coupling_size_MHz": 4.84, "highest_NQR_line_MHz": 1.03}, "Sc8": {"Vzz_1e21_V_per_m2": -0.89, "asymmetry": 0.9, "isotope": "45Sc", "quadrupole_coupling_size_MHz": 4.75, "highest_NQR_line_MHz": 0.929}, "Ni1": {"Vzz_1e21_V_per_m2": -0.3, "asymmetry": 0.45, "isotope": "61Ni", "quadrupole_coupling_size_MHz": 1.18, "highest_NQR_line_MHz": 0.61}, "Ni2": {"Vzz_1e21_V_per_m2": -0.93, "asymmetry": 0.09, "isotope": "61Ni", "quadrupole_coupling_size_MHz": 3.65, "highest_NQR_line_MHz": 1.83}, "Ni3": {"Vzz_1e21_V_per_m2": 0.34, "asymmetry": 0.71, "isotope": "61Ni", "quadrupole_coupling_size_MHz": 1.33, "highest_NQR_line_MHz": 0.72}, "Ni4": {"Vzz_1e21_V_per_m2": -0.87, "asymmetry": 0.03, "isotope": "61Ni", "quadrupole_coupling_size_MHz": 3.39, "highest_NQR_line_MHz": 1.7}, "Pt1": {"Vzz_1e21_V_per_m2": null}, "Pt2": {"Vzz_1e21_V_per_m2": null}, "Pt3": {"Vzz_1e21_V_per_m2": null}, "Pt4": {"Vzz_1e21_V_per_m2": null}, "Sb1": {"Vzz_1e21_V_per_m2": -1.99, "asymmetry": 0.08, "Vzz_axis": "towards a neighbouring Ni", "isotope": "121Sb", "quadrupole_coupling_size_MHz": 26.1, "highest_NQR_line_MHz": 7.82}, "Sb2": {"Vzz_1e21_V_per_m2": 3.22, "asymmetry": 0.33, "Vzz_axis": "towards a neighbouring Pt", "isotope": "121Sb", "quadrupole_coupling_size_MHz": 42.3, "highest_NQR_line_MHz": 12.4}, "Sb3": {"Vzz_1e21_V_per_m2": -4.96, "asymmetry": 0.64, "Vzz_axis": "at 24° to its shortest bond (to Ni)", "isotope": "121Sb", "quadrupole_coupling_size_MHz": 65.2, "highest_NQR_line_MHz": 18.3}, "Sb4": {"Vzz_1e21_V_per_m2": -3.48, "asymmetry": 0.92, "Vzz_axis": "at 26° to its shortest bond (to Ni)", "isotope": "121Sb", "quadrupole_coupling_size_MHz": 45.7, "highest_NQR_line_MHz": 12.3}, "Sb5": {"Vzz_1e21_V_per_m2": 4.33, "asymmetry": 0.59, "Vzz_axis": "towards a neighbouring Pt", "isotope": "121Sb", "quadrupole_coupling_size_MHz": 56.8, "highest_NQR_line_MHz": 16.1}, "Sb6": {"Vzz_1e21_V_per_m2": -3.55, "asymmetry": 0.63, "Vzz_axis": "along b", "isotope": "121Sb", "quadrupole_coupling_size_MHz": 46.6, "highest_NQR_line_MHz": 13.1}, "Sb7": {"Vzz_1e21_V_per_m2": 1.54, "asymmetry": 0.26, "Vzz_axis": "towards a neighbouring Pt", "isotope": "121Sb", "quadrupole_coupling_size_MHz": 20.2, "highest_NQR_line_MHz": 5.97}, "Sb8": {"Vzz_1e21_V_per_m2": 4.18, "asymmetry": 0.1, "Vzz_axis": "towards a neighbouring Pt", "isotope": "121Sb", "quadrupole_coupling_size_MHz": 54.8, "highest_NQR_line_MHz": 16.4}}}, "structure": {"cell": {"a": 7.633, "b": 4.397, "c": 14.588, "beta": 99.86}, "sites": [["Sc", "1a", 0, 0, 0], ["Sc", "1a", 0.2443, 0, 0.7513], ["Sc", "1a", 0.4929, 0, 0.5023], ["Sc", "1a", 0.7465, 0, 0.2438], ["Sc", "1b", 0.0025, 0.5, 0.5029], ["Sc", "1b", 0.2449, 0.5, 0.2439], ["Sc", "1b", 0.4996, 0.5, 0.0026], ["Sc", "1b", 0.7553, 0.5, 0.7542], ["Ni", "1a", 0.1847, 0, 0.5648], ["Ni", "1a", 0.6867, 0, 0.0607], ["Ni", "1a", 0.9383, 0, 0.8153], ["Ni", "1b", 0.185, 0.5, 0.0603], ["Pt", "1a", 0.4335, 0, 0.3103], ["Pt", "1b", 0.4366, 0.5, 0.8144], ["Pt", "1b", 0.6861, 0.5, 0.565], ["Pt", "1b", 0.9352, 0.5, 0.3108], ["Sb", "1a", 0.1237, 0, 0.3805], ["Sb", "1a", 0.3706, 0, 0.1178], ["Sb", "1a", 0.6349, 0, 0.8791], ["Sb", "1a", 0.8836, 0, 0.6309], ["Sb", "1b", 0.1168, 0.5, 0.878], ["Sb", "1b", 0.3633, 0.5, 0.6241], ["Sb", "1b", 0.6228, 0.5, 0.375], ["Sb", "1b", 0.8721, 0.5, 0.1182]], "relaxed_in": "r²SCAN", "starting_structure": "a calculated one from the Open Quantum Materials Database"}, "ground_state": {"method": "r²SCAN", "program": "our DFT code", "energy_above_hull_meV_per_atom": 14, "magnetic_order": "none"}, "notes_on_the_results": {"notes": ["In 10²¹ V/m², Vzz comes out as +4.81 (asymmetry 0.43) at Pt1, +1.1 (asymmetry 0.26) at Pt2, −1.03 (asymmetry 0.05) at Pt3 and +4.06 (asymmetry 0.43) at Pt4. That isn't given as a value, since it's what is left of large parts that cancel, on which our codes have disagreed.", "By Löwdin's projections, Sb3's p orbital along the axis of Vzz holds 1.33 electrons, and the two across it 1.29 each on average; Sb5's p orbital along the axis of Vzz holds 1.29 electrons, and the two across it 1.33 each on average; Sb8's p orbital along the axis of Vzz holds 1.29 electrons, and the two across it 1.33 each on average. These counts move charge from anions to cations, so they compare only between sites with like neighbours, and to about 0.03 electron. In our tests an imbalance of under 0.2 electron followed the gradient poorly.", "Where the asymmetry is near 1, Vzz's sign and axis say little.", "The remaining notes are on the crystal's structure and ground state.", "Without spin–orbit coupling, a narrow gap in r²SCAN of a compound of Sb, Te, Hg or Tl can be too wide as well as too narrow."]}, "run_times": {"this_property": ["Our DFT code, r²SCAN single point with electric field gradients (24 atoms, 84 k-points): 45 s on 16 vCPUs (AMD EPYC).", "Our DFT code, r²SCAN single point (24 atoms, 84 k-points): 55 s on 16 vCPUs (AMD EPYC).", "Together these used 27 vCPU-minutes."]}}